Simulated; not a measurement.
{"formula": "Mg2ZrZn", "space_group": "Pmma", "property": "electric field gradients and quadrupole couplings", "method": {"name": "r²SCAN", "program": "dft", "known_error": "In our tests on 74 crystals, none a known magnet or with a U, 83 quadrupole couplings lay typically 10% from the measured ones, but small ones can be far off, and in four salts with nearly degenerate d orbitals Fe's Mössbauer splittings were mostly 1.6 to 3 times too large."}, "notes": ["The gradients are for atoms at rest. Vzz is the tensor's principal value of largest size. A coupling is the size of eQVzz/h, for the isotope's tabulated quadrupole moment Q (Stone, IAEA, INDC(NDS)-0833, 2021). A site's number counts its element's sites in the structure's order.", "The gradients are those of the magnetic state, whose order, uneven filling of the orbitals or slight distortion can give a site a gradient or an asymmetry that the structure's symmetry forbids. Where it makes a site's atoms differ, the largest is given. An NQR line leaves out the hyperfine field of that order, which would split it."], "caution": "Some of these results are doubtful; see the notes after them.", "structure": {"cell": {"a": 4.779, "b": 3.369, "c": 9.895}, "sites": [["Mg", "2e", 0.25, 0, 0.1394], ["Mg", "2f", 0.25, 0.5, 0.8717], ["Zr", "2e", 0.25, 0, 0.6067], ["Zn", "2f", 0.25, 0.5, 0.359]], "relaxed_in": "r²SCAN", "starting_structure": "a calculated one from the Alexandria database"}, "values": {"sites": {"Mg1": {"Vzz_1e21_V_per_m2": 0.32, "asymmetry": 0.57, "isotope": "25Mg", "quadrupole_coupling_size_MHz": 1.52, "highest_NQR_line_MHz": 0.432}, "Mg2": {"Vzz_1e21_V_per_m2": 0.48, "asymmetry": 0.84, "isotope": "25Mg", "quadrupole_coupling_size_MHz": 2.29, "highest_NQR_line_MHz": 0.622}, "Zr": {"Vzz_1e21_V_per_m2": -4.05, "asymmetry": 0.17, "isotope": "91Zr", "quadrupole_coupling_size_MHz": 17.3, "highest_NQR_line_MHz": 5.15}, "Zn": {"Vzz_1e21_V_per_m2": -3.54, "asymmetry": 0.68, "Vzz_axis": "along a", "isotope": "67Zn", "quadrupole_coupling_size_MHz": 10.5, "highest_NQR_line_MHz": 2.92}}}, "ground_state": {"method": "r²SCAN", "program": "dft", "energy_above_hull_meV_per_atom": 71, "magnetic_order": "antiferromagnetic", "kind_of_order_is_decided_in_this_method": false}, "notes_on_the_results": {"notes": ["At Mg1, Mg2 and Zr, a coarser mesh of k-points may change the gradient by up to a quarter, or by 0.04 × 10²¹ V/m² where it is small.", "Where the asymmetry is near 1, Vzz's sign and axis say little.", "The remaining notes are on the crystal's structure and ground state.", "The magnetic order is undecided, since the lowest states are too close to rank with confidence. DFT often gives a metal weak moments that the real one lacks, so this one's may not be real."]}, "run_times": {"this_property": ["r²SCAN single point with electric field gradients, 2 runs (16 atoms, spin-polarised): 38 s (288 k-points) and 83 s (600 k-points) on 16 vCPUs (Intel Xeon)."]}}